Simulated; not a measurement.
{"formula": "Ba4Y2Cu6NiO15", "space_group": "Cm", "property": "relaxed structure and formation energy", "method": {"name": "r²SCAN+U (U = 2.4 eV on Ni)", "program": "dft", "known_error": "On oxides and halides with a U in our tests, it missed measured formation enthalpies by 0.03 eV per atom and volumes by 1% on average. Its competing phases and elements may have used any of our builds. Put on one zero, their energies agreed within 0.13 meV per atom in nine of ten, but about one magnetic run in fifty ended in another state."}, "notes": ["A learned potential took the relaxation's first steps, and DFT finished it. No distortion of lower symmetry was looked for, except any that an order of spins or orbitals brings, so the crystal may be unstable against one.", "The hull is built from a list of measured and predicted phases of these elements, in the same method. Most of those were relaxed by a learned potential and then loosely by DFT, which in a few left the potential's cell as it was.", "The energies of the metals with a U, and of O₂, F₂ and Cl₂, each have a shift that is fitted to measured formation enthalpies.", "The states at the Fermi level are averaged over about 0.1 eV.", "A label such as Ba1 counts that element's sites, in the structure's order.", "r²SCAN binds monovalent Cu in oxides too weakly against divalent Cu and the metal, by about 0.1 eV for each Cu atom in our test against measurement. So it makes Cu₂O unstable against CuO and Cu, though the real one is stable.", "r²SCAN+U can choose the wrong magnetic order, or give one to a crystal that really has none.", "With a U, an order of the d orbitals can distort a crystal far more than it really does."], "caution": "Some of these results are doubtful; see the notes after them.", "structure": {"cell": {"a": 7.7, "b": 7.732, "c": 25.14, "beta": 94.39}, "sites": [["Ba", "4b", 0, 0.25, 0], ["Ba", "4b", 0.0422, 0.25, 0.1685], ["Ba", "4b", 0.1155, 0.2499, 0.4619], ["Ba", "4b", 0.4266, 0.2501, 0.7062], ["Y", "4b", 0.0789, 0.25, 0.3153], ["Y", "4b", 0.4633, 0.25, 0.8531], ["Cu", "2a", 0.1566, 0, 0.6259], ["Cu", "2a", 0.2299, 0, 0.9196], ["Cu", "2a", 0.2711, 0, 0.0844], ["Cu", "2a", 0.312, 0, 0.2477], ["Cu", "2a", 0.3458, 0, 0.3827], ["Cu", "2a", 0.3867, 0, 0.545], ["Cu", "2a", 0.6567, 0, 0.6268], ["Cu", "2a", 0.7303, 0, 0.9211], ["Cu", "2a", 0.771, 0, 0.0841], ["Cu", "2a", 0.8124, 0, 0.2492], ["Cu", "2a", 0.8454, 0, 0.3813], ["Cu", "2a", 0.886, 0, 0.5452], ["Ni", "2a", 0.1947, 0, 0.7787], ["Ni", "2a", 0.6959, 0, 0.7834], ["O", "2a", 0.064, 0, 0.2585], ["O", "2a", 0.0924, 0, 0.3719], ["O", "2a", 0.1376, 0, 0.5506], ["O", "2a", 0.1753, 0, 0.7005], ["O", "2a", 0.2527, 0, 0.0108], ["O", "2a", 0.2895, 0, 0.1584], ["O", "2a", 0.3683, 0, 0.4722], ["O", "2a", 0.4054, 0, 0.6196], ["O", "2a", 0.4532, 0, 0.7971], ["O", "2a", 0.4767, 0, 0.91], ["O", "2a", 0.5654, 0, 0.2585], ["O", "2a", 0.5937, 0, 0.3718], ["O", "2a", 0.6379, 0, 0.5511], ["O", "2a", 0.6754, 0, 0.7019], ["O", "2a", 0.7524, 0, 0.0101], ["O", "2a", 0.7895, 0, 0.1577], ["O", "2a", 0.8677, 0, 0.4727], ["O", "2a", 0.9047, 0, 0.6197], ["O", "2a", 0.9454, 0, 0.7971], ["O", "2a", 0.9783, 0, 0.91], ["O", "4b", 0.1988, 0.2546, 0.7957], ["O", "4b", 0.2272, 0.249, 0.9088], ["O", "4b", 0.2714, 0.25, 0.0843], ["O", "4b", 0.315, 0.2507, 0.2598], ["O", "4b", 0.3434, 0.2509, 0.3734]], "relaxed_in": "r²SCAN+U (U = 2.4 eV on Ni)", "before_relaxation": {"source": "a calculated one from the Materials Project", "space_group": "Amm2", "cell": {"a": 3.919, "b": 3.885, "c": 50.862}, "sites": [["Ba", "2a", 0, 0, 0], ["Ba", "2a", 0, 0, 0.0839], ["Ba", "2a", 0, 0, 0.2303], ["Ba", "2a", 0, 0, 0.8537], ["Y", "2a", 0, 0, 0.1573], ["Y", "2a", 0, 0, 0.9262], ["Cu", "2b", 0.5, 0, 0.313], ["Cu", "2b", 0.5, 0, 0.4606], ["Cu", "2b", 0.5, 0, 0.5421], ["Cu", "2b", 0.5, 0, 0.6237], ["Cu", "2b", 0.5, 0, 0.6908], ["Cu", "2b", 0.5, 0, 0.772], ["Ni", "2b", 0.5, 0, 0.3908], ["O", "2a", 0, 0, 0.398], ["O", "2a", 0, 0, 0.4544], ["O", "2a", 0, 0, 0.5421], ["O", "2a", 0, 0, 0.6298], ["O", "2a", 0, 0, 0.6863], ["O", "2b", 0.5, 0, 0.1294], ["O", "2b", 0.5, 0, 0.1855], ["O", "2b", 0.5, 0, 0.2759], ["O", "2b", 0.5, 0, 0.3499], ["O", "2b", 0.5, 0, 0.5053], ["O", "2b", 0.5, 0, 0.579], ["O", "2b", 0.5, 0, 0.7357], ["O", "2b", 0.5, 0, 0.8093], ["O", "2b", 0.5, 0, 0.8987], ["O", "2b", 0.5, 0, 0.9549]]}}, "values": {"formation_energy_eV_per_atom": -2.063, "energy_above_hull_meV_per_atom": 17, "band_gap_eV": 0.0, "states_at_fermi_level_per_eV_per_atom": 0.16, "unenhanced_sommerfeld_coefficient_mJ_per_K2_per_mol_of_atoms": 0.38, "density_g_per_cm3": 6.26, "volume_Å3_per_atom": 13.32, "magnetic_order": "ferrimagnetic", "kind_of_order_is_decided_in_this_method": false, "net_moment_μB_per_formula_unit": 0.34, "dimensions_of_bonding": 3, "is_polar": true, "nearest_neighbours_Å": {"Cu–O": 1.82, "Ni–O": 1.92, "Y–O": 2.38, "Ba–O": 2.73}, "neighbours": {"Ba1, Ba2, Ba3 and Ba4": "10 O at 2.73 to 2.99 Å", "Y1 and Y2": "8 O at 2.38 to 2.41 Å [YO₈ cube]", "Cu1, Cu3, Cu6, Cu7, Cu9 and Cu12": "4 O at 1.82 to 1.93 Å [CuO₄ square, angles 85 to 95°]", "Cu2, Cu4, Cu5, Cu8, Cu10 and Cu11": "5 O (4 at 1.93 to 1.96 and 1 at 2.23 to 2.29 Å) [CuO₅ square pyramid]", "Ni1": "5 O (1 at 1.96 and 4 at 2.01 Å) [NiO₅ square pyramid]", "Ni2": "5 O (2 at 1.92, 2 at 1.93 and 1 at 2.04 Å) [NiO₅ square pyramid]", "O1, O2, O10, O11, O12, O20, O22, O24 and O25": "2 Cu at 1.93 to 1.96 Å (163 to 167° apart), 2 Y at 2.38 to 2.41 Å and 2 Ba at 2.94 to 2.99 Å", "O3, O8, O13 and O18": "3 Cu at 1.87 to 1.93 Å and 2 Ba at 2.90 to 2.96 Å", "O4 and O14": "1 Cu at 1.87 to 1.88 Å, 1 Ni at 1.96 to 2.04 Å (Cu–O–Ni 180°) and 4 Ba at 2.73 Å", "O5, O6, O7, O15, O16 and O17": "2 Cu (1 at 1.82 to 1.85 and 1 at 2.23 to 2.29 Å) (180° apart) and 4 Ba at 2.74 Å", "O9, O19 and O21": "2 Ni at 1.92 to 2.01 Å (156 to 159° apart), 2 Y at 2.39 to 2.40 Å and 2 Ba at 2.96 to 2.99 Å", "O23": "2 Cu at 1.93 Å (180° apart) and 4 Ba at 2.86 Å"}, "shortest_distances_of_other_pairs_Å": {"Cu–Cu": 2.8, "Y–Cu": 3.19, "Y–Ni": 3.24, "Ba–Ni": 3.28, "Ba–Cu": 3.37, "Cu–Ni": 3.45, "Ba–Y": 3.67, "Ba–Ba": 3.85, "Y–Y": 3.85, "Ni–Ni": 3.85}, "lowest_mixture_of_other_formulas": [{"formula": "Ba2YCu4O8", "space_group": "Cmmm", "share_of_atoms": 0.476, "formation_energy_eV_per_atom": -1.978, "structure_is_from": "the Materials Project"}, {"formula": "Ba2Cu3O6", "space_group": "P2/m", "share_of_atoms": 0.175, "formation_energy_eV_per_atom": -1.689, "structure_is_from": "Alexandria"}, {"formula": "BaY2CuO5", "space_group": "Pnma", "share_of_atoms": 0.143, "formation_energy_eV_per_atom": -3.069, "structure_is_from": "the Materials Project"}, {"formula": "Ba4YCu3O9", "space_group": "Pm-3n", "share_of_atoms": 0.135, "formation_energy_eV_per_atom": -2.349, "structure_is_from": "the Materials Project"}, {"formula": "NiO", "space_group": "Fm-3m", "share_of_atoms": 0.071, "formation_energy_eV_per_atom": -1.234, "structure_is_from": "the Materials Project"}], "energy_above_that_mixture_meV_per_atom": 17}, "notes_on_the_results": {"notes": ["The crystal's relaxation began in space group Amm2 with 28 atoms in the primitive cell, and didn't keep that symmetry.", "Through their 10 O, Ba1 and Ba2 each share faces with 4 Ba, 1 Y and 4 Cu, edges with 1 Ba and 4 Cu, and corners with 6 Ba and 4 Y. Through its 10 O, Ba3 shares faces with 4 Ba, 1 Y and 4 Cu, edges with 4 Cu, and corners with 4 Ba, 4 Y and 2 Cu. Through its 10 O, Ba4 shares faces with 4 Ba, 1 Y and 4 Ni, edges with 4 Cu, and corners with 4 Ba, 4 Y and 2 Cu. Through its 8 O, Y1 shares faces with 2 Ba, edges with 4 Y and 8 Cu, and corners with 8 Ba. Through its 8 O, Y2 shares faces with 2 Ba, edges with 4 Y, 4 Cu and 4 Ni, and corners with 8 Ba. Through its 4 to 5 O, each Cu shares faces with 0 to 4 Ba, edges with 0 to 8 Ba, 0 to 4 Y and 0 to 2 Cu, and corners with 0 to 2 Ba, 2 to 5 Cu (Cu–O–Cu 163 to 180°) and 0 to 1 Ni. Through its 5 O, each Ni shares faces with 4 Ba, edges with 4 Y, and corners with 1 Cu and 4 Ni (Ni–O–Ni 156 to 159°).", "The formation energy is relative to bcc Ba, hcp Y (ferromagnetic in r²SCAN, unlike the real metal; the moments lower that metal by about 40 meV per Y atom), fcc Cu, Ni's fitted energy and O₂'s fitted energy.", "Another structure of this formula, one from the Materials Project in space group Amm2, lies 1 meV per atom above the crystal, which counts as a tie, and has nearly the same volume.", "The magnetic order is undecided, since the runs disagree on how the lowest states rank.", "Against the structure on which the magnetic orders were first compared, the lowest one's relaxation shifts atoms by up to 0.07 Å.", "Occupations of the d shells' natural orbitals, out of 1 for each spin, with U = 2.4 eV on Ni: Ni2, majority 1.00, 0.99 × 2, 0.98, 0.75 and minority 1.00 × 3, 0.31, 0.20; Ni1, majority 1.00, 0.99 × 3, 0.98 and minority 1.00, 0.97 × 2, 0.19, 0.16.", "The electrons with a U may settle in several states, and this is the lowest that a search found in this cell. The orbitals with a U have less symmetry than the starting structure, and the atoms were free to follow.", "The crystal comes out as a metal with its U, which suits insulators: a U favours moments, and an order of charges or orbitals that would open a gap can be missed."]}, "run_times": {"relaxation_and_ground_state": ["The learned potential PET-OMat, first guess at the structure, which DFT may not use (28 atoms): 10 s on 4 vCPUs (AMD EPYC).", "r²SCAN+U single point, 33 runs: from 21 s (28 atoms, 140 k-points, light settings) to 4.8 min (56 atoms, 100 k-points, spin-polarised, light settings) on 16 vCPUs, summing to 55 min.", "r²SCAN+U search for the lowest filling of the orbitals (28 atoms, 20 k-points, spin-polarised, light settings): 7.5 min on 4 vCPUs (AMD EPYC).", "r²SCAN+U search for the lowest filling of the orbitals (56 atoms, 9 k-points, spin-polarised, light settings): 1.7 min on 16 vCPUs (AMD EPYC).", "r²SCAN+U relaxation, 2 runs (spin-polarised): 1.7 min (28 atoms, 160 k-points, 5 steps) and 8.3 min (56 atoms, 50 k-points, 14 steps) on 16 vCPUs (AMD EPYC).", "r²SCAN+U single point with band energies (56 atoms, 128 k-points, bands at 86 k-points, spin-polarised): 7.3 min on 16 vCPUs (AMD EPYC).", "Together these used 20 vCPU-hours."]}}